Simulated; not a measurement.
{"material": "amorphous Hf₀.₉Al₀.₁O₁.₁₉N₀.₅₁ on 4H-SiC", "family": "amorphous insulators on GaN and silicon carbide", "design": {"channel": "4H-SiC", "host": "Hf", "guest": "Al", "share": 0.1, "nitrogen": 0.3}, "what": "one cell of amorphous Hf₀.₉Al₀.₁O₁.₁₉N₀.₅₁", "formula": "Al4Hf35N20O46", "method": "Quenched from the melt with the learned potential PET-MAD, which also gave the vibrations, and relaxed with its cell in r²SCAN (our DFT code). The gap with vibrations is from one snapshot, so its difference from the gap at rest is noisy. A gap is at Γ. It passes over one filled level for every 20 anions, and up to as many empty ones that are spread over fewer than ten atoms. The optical permittivity is from r²SCAN in VASP.", "check_against_measurements": {"summary": "Barriers for holes were compared with 18 photoemission values from three groups, mostly of simple oxides on GaN. A change of insulator within one group's values was 0.63 eV off, against 1.03 eV for predicting no change, but among the metal oxides alone it was hardly better than predicting no change. Barriers for electrons failed the same check (1.6 eV off, no better than no change), and oxynitrides, the interface's own dipole and the other properties are unchecked.", "properties": {"barrier for holes": {"bar": "missed, with an error in a change of 0.63 eV, where 0.5 was allowed and predicting no change gives 1.03", "least_change_taken_as_resolved": "0.65 eV"}}, "failed": {"barrier for electrons": "an error in a change of 1.63 eV, against a bar of 0.50 and 1.60 for predicting no change"}}, "known_limit": "Against 12 measured cases on GaN and SiC, ten of this method's conduction edges were within about 0.8 eV, as often high as low. MgO's was about 3 eV too low, and that of an oxide of Al and Ti 1.5 eV too high. So a change in the barrier for electrons between insulators was no better than predicting none.", "caveats": ["By our own rule, a cell is partly crystallised if its cations' strongest Bragg peak is over half a perfect crystal's. Glassy ones have 0.15 to 0.4 of it, and some lie between.", "The hybrid's gaps of these glasses can miss those of real films by about 2 eV either way. Silica's is 9.9 eV against a measured 8.9 (Afanas'ev and Stesmans, 2000), and MgO's barriers on GaN are 2.3 eV for holes and 0.1 for electrons, against a measured 1.2 and 2.8 (Supardan and colleagues, 2019)."], "quench_ps": 13.8, "partly_crystallised": false, "density_g_cm3": 9.035, "optical_permittivity_zz": 5.018, "gap_ev": {"r2scan": 3.519, "hse06": 4.344, "dielectric_dependent_pbe0": 4.684, "dielectric_dependent_pbe0_with_vibrations": 4.552}, "cations": {"Al": {"anions_around": 4.25, "median_bond_angstrom": 1.802}, "Hf": {"anions_around": 6.057, "median_bond_angstrom": 2.123}}, "largest_force_left_ev_angstrom": 0.032, "structure_from_learned_potential": {"lattice_angstrom": [[11.036, 0.0, 0.0], [0.0, 11.036, 0.0], [0.0, 0.0, 11.036]], "sites_fractional": [["O", 0.2033, 0.4673, 0.9208], ["O", 0.0697, 0.854, 0.3486], ["O", 0.0511, 0.6272, 0.2334], ["O", 0.3256, 0.3752, 0.3754], ["O", 0.7799, 0.4003, 0.3371], ["O", 0.702, 0.5953, 0.1522], ["Hf", 0.0887, 0.4668, 0.089], ["Hf", 0.7496, 0.5165, 0.4942], ["Hf", 0.392, 0.4022, 0.0967], ["Hf", 0.0255, 0.1852, 0.8957], ["Hf", 0.3346, 0.8454, 0.83], ["Hf", 0.6011, 0.6727, 0.0043], ["Hf", 0.7622, 0.8769, 0.539], ["N", 0.3253, 0.8238, 0.4035], ["O", 0.4298, 0.6234, 0.2654], ["O", 0.9853, 0.5436, 0.7347], ["Hf", 0.7029, 0.1351, 0.0479], ["N", 0.5184, 0.3657, 0.228], ["O", 0.9348, 0.5198, 0.4425], ["Hf", 0.9449, 0.9612, 0.2498], ["O", 0.8919, 0.2519, 0.7882], ["O", 0.382, 0.2876, 0.9498], ["Hf", 0.6921, 0.2445, 0.4054], ["Al", 0.5671, 0.9015, 0.7021], ["O", 0.6815, 0.7934, 0.7044], ["O", 0.7161, 0.216, 0.22], ["N", 0.5974, 0.3814, 0.4911], ["O", 0.0712, 0.7798, 0.5878], ["O", 0.308, 0.3037, 0.5932], ["Hf", 0.2574, 0.6755, 0.2691], ["Hf", 0.8613, 0.9128, 0.947], ["Hf", 0.2597, 0.7872, 0.5723], ["O", 0.0642, 0.3374, 0.5441], ["Hf", 0.2228, 0.125, 0.6169], ["O", 0.5251, 0.1521, 0.449], ["O", 0.0143, 0.5979, 0.9836], ["N", 0.4128, 0.0148, 0.2618], ["O", 0.2569, 0.5171, 0.149], ["Hf", 0.6596, 0.7391, 0.2878], ["O", 0.535, 0.0713, 0.046], ["O", 0.4456, 0.8648, 0.6061], ["N", 0.6959, 0.3154, 0.988], ["Hf", 0.8166, 0.6585, 0.7318], ["Hf", 0.2301, 0.9555, 0.3107], ["O", 0.8971, 0.472, 0.1516], ["O", 0.5772, 0.8079, 0.1434], ["N", 0.8302, 0.7009, 0.542], ["Al", 0.3757, 0.5535, 0.6777], ["N", 0.7671, 0.4729, 0.6734], ["N", 0.2305, 0.9425, 0.6866], ["Al", 0.9366, 0.4384, 0.3055], ["N", 0.027, 0.9988, 0.8947], ["O", 0.8673, 0.9759, 0.423], ["Hf", 0.427, 0.9094, 0.108], ["N", 0.2569, 0.1111, 0.4244], ["O", 0.6404, 0.0154, 0.6186], ["O", 0.9734, 0.1468, 0.324], ["N", 0.2647, 0.8223, 0.1576], ["N", 0.1087, 0.0272, 0.175], ["N", 0.1502, 0.2219, 0.7746], ["Hf", 0.4742, 0.9512, 0.4406], ["N", 0.3064, 0.9876, 0.9706], ["N", 0.4664, 0.4321, 0.7439], ["O", 0.2183, 0.4853, 0.6882], ["O", 0.4512, 0.7619, 0.9541], ["O", 0.6872, 0.5956, 0.8582], ["Hf", 0.495, 0.2894, 0.6199], ["Hf", 0.1434, 0.9093, 0.0321], ["Hf", 0.691, 0.3996, 0.1502], ["Hf", 0.7619, 0.1236, 0.7165], ["N", 0.7529, 0.0497, 0.8867], ["O", 0.3902, 0.1662, 0.7333], ["Hf", 0.0373, 0.9205, 0.7125], ["Hf", 0.8959, 0.6649, 0.1169], ["O", 0.2902, 0.2499, 0.1726], ["Hf", 0.4782, 0.4866, 0.3768], ["O", 0.3797, 0.5498, 0.5211], ["Hf", 0.1336, 0.608, 0.8243], ["O", 0.8661, 0.9765, 0.6621], ["N", 0.8223, 0.2217, 0.5402], ["O", 0.9285, 0.789, 0.8044], ["Hf", 0.9946, 0.7009, 0.4279], ["Hf", 0.1104, 0.2113, 0.2079], ["O", 0.0821, 0.3817, 0.2836], ["Hf", 0.4233, 0.1083, 0.9057], ["N", 0.3055, 0.6902, 0.7291], ["O", 0.8258, 0.0085, 0.1155], ["O", 0.7739, 0.7579, 0.0026], ["O", 0.5272, 0.4992, 0.0057], ["O", 0.6221, 0.6075, 0.4053], ["O", 0.9794, 0.8341, 0.092], ["Hf", 0.2836, 0.3422, 0.7968], ["O", 0.0516, 0.0705, 0.5838], ["O", 0.1692, 0.6206, 0.4419], ["O", 0.4911, 0.9573, 0.824], ["Hf", 0.3861, 0.1961, 0.3201], ["Hf", 0.9309, 0.3731, 0.6602], ["Al", 0.9384, 0.1158, 0.4791], ["N", 0.6298, 0.873, 0.4051], ["N", 0.0549, 0.283, 0.0499], ["O", 0.8456, 0.7569, 0.2814], ["Hf", 0.6354, 0.418, 0.8363], ["O", 0.1699, 0.7783, 0.8976], ["O", 0.628, 0.251, 0.7397], ["Hf", 0.2053, 0.4371, 0.4968]]}, "structure_after_r2scan": {"lattice_angstrom": [[11.146, -0.203, 0.072], [-0.203, 10.916, -0.004], [0.072, -0.004, 11.139]], "sites_fractional": [["O", 0.197, 0.4635, 0.9206], ["O", 0.0619, 0.8479, 0.3561], ["O", 0.9832, 0.6186, 0.2703], ["O", 0.3256, 0.3768, 0.3788], ["O", 0.7762, 0.4131, 0.3349], ["O", 0.696, 0.5984, 0.1516], ["Hf", 0.0789, 0.4566, 0.0801], ["Hf", 0.7472, 0.5194, 0.497], ["Hf", 0.3844, 0.4054, 0.1013], ["Hf", 0.013, 0.1787, 0.8869], ["Hf", 0.3373, 0.8433, 0.839], ["Hf", 0.597, 0.6745, 0.0035], ["Hf", 0.7598, 0.8787, 0.5372], ["N", 0.324, 0.8209, 0.4039], ["O", 0.4475, 0.6277, 0.2649], ["O", 0.9869, 0.5463, 0.7319], ["Hf", 0.7138, 0.1386, 0.0464], ["N", 0.5112, 0.365, 0.2293], ["O", 0.933, 0.4984, 0.4673], ["Hf", 0.9379, 0.953, 0.2517], ["O", 0.9014, 0.2617, 0.7685], ["O", 0.3783, 0.2874, 0.9549], ["Hf", 0.6963, 0.2467, 0.401], ["Al", 0.5657, 0.9015, 0.6977], ["O", 0.6758, 0.7907, 0.6993], ["O", 0.716, 0.2213, 0.2161], ["N", 0.598, 0.3797, 0.4896], ["O", 0.0826, 0.7683, 0.5997], ["O", 0.3145, 0.3019, 0.597], ["Hf", 0.2805, 0.676, 0.2771], ["Hf", 0.8698, 0.9143, 0.9502], ["Hf", 0.2686, 0.7914, 0.5802], ["O", 0.0756, 0.3256, 0.5434], ["Hf", 0.2233, 0.1236, 0.6163], ["O", 0.5286, 0.1516, 0.4431], ["O", 0.0136, 0.5978, 0.9871], ["N", 0.4121, 0.0185, 0.2595], ["O", 0.2474, 0.5199, 0.1517], ["Hf", 0.6463, 0.744, 0.2841], ["O", 0.5474, 0.0675, 0.0372], ["O", 0.4463, 0.8708, 0.6002], ["N", 0.6933, 0.3181, 0.9853], ["Hf", 0.8107, 0.6617, 0.7323], ["Hf", 0.2248, 0.9525, 0.3145], ["O", 0.8851, 0.4654, 0.1374], ["O", 0.5731, 0.8121, 0.1381], ["N", 0.8343, 0.7037, 0.5415], ["Al", 0.3799, 0.5536, 0.6807], ["N", 0.7624, 0.4752, 0.6754], ["N", 0.2316, 0.9425, 0.6888], ["Al", 0.9325, 0.4597, 0.3012], ["N", 0.0379, 0.9915, 0.8944], ["O", 0.8659, 0.9764, 0.4242], ["Hf", 0.4282, 0.9139, 0.1095], ["N", 0.2635, 0.106, 0.4272], ["O", 0.6459, 0.0169, 0.6189], ["O", 0.9754, 0.1427, 0.3233], ["N", 0.2664, 0.819, 0.1617], ["N", 0.1103, 0.0206, 0.1804], ["N", 0.1512, 0.2123, 0.7761], ["Hf", 0.4763, 0.9569, 0.4362], ["N", 0.3127, 0.9894, 0.9741], ["N", 0.4706, 0.4317, 0.7445], ["O", 0.2231, 0.4821, 0.6924], ["O", 0.4505, 0.7597, 0.9522], ["O", 0.6834, 0.5983, 0.859], ["Hf", 0.4974, 0.2871, 0.6251], ["Hf", 0.1461, 0.908, 0.0354], ["Hf", 0.6873, 0.4025, 0.1465], ["Hf", 0.7697, 0.1289, 0.712], ["N", 0.7907, 0.0708, 0.8888], ["O", 0.3901, 0.165, 0.7369], ["Hf", 0.0385, 0.9186, 0.7105], ["Hf", 0.8817, 0.664, 0.117], ["O", 0.2834, 0.2522, 0.1783], ["Hf", 0.4847, 0.4841, 0.3814], ["O", 0.3853, 0.5531, 0.524], ["Hf", 0.1331, 0.6055, 0.8261], ["O", 0.8669, 0.9778, 0.663], ["N", 0.8237, 0.2231, 0.5339], ["O", 0.9258, 0.7901, 0.8037], ["Hf", 0.0026, 0.6927, 0.4455], ["Hf", 0.1038, 0.2086, 0.2023], ["O", 0.064, 0.3832, 0.2628], ["Hf", 0.4319, 0.1123, 0.906], ["N", 0.3104, 0.6909, 0.7319], ["O", 0.833, 0.0128, 0.1153], ["O", 0.7703, 0.7601, 0.9976], ["O", 0.5239, 0.4992, 0.0128], ["O", 0.6251, 0.6113, 0.4094], ["O", 0.9799, 0.8294, 0.0901], ["Hf", 0.2814, 0.3364, 0.8015], ["O", 0.0545, 0.0633, 0.5772], ["O", 0.1698, 0.6066, 0.4317], ["O", 0.4937, 0.9588, 0.8202], ["Hf", 0.3879, 0.1986, 0.3176], ["Hf", 0.9344, 0.3848, 0.6399], ["Al", 0.9421, 0.1169, 0.4777], ["N", 0.6273, 0.8773, 0.4052], ["N", 0.0501, 0.272, 0.0408], ["O", 0.8205, 0.7854, 0.2578], ["Hf", 0.6386, 0.4183, 0.8333], ["O", 0.1748, 0.7724, 0.9053], ["O", 0.6283, 0.2455, 0.7416], ["Hf", 0.2145, 0.4354, 0.5045]]}, "run_times": ["r²SCAN and HSE06 on the channel's crystal in our DFT code (8 atoms): 8 s on 16 vCPUs (Intel Xeon).", "melt, quench and vibrations of the glass with PET-MAD, 6 runs (105 atoms): 884 to 3,028 s each on 4 vCPUs (AMD EPYC, Intel Xeon).", "r²SCAN relaxation of the glass in our DFT code, 6 runs (105 atoms): 165 to 512 s each on 16 vCPUs (AMD EPYC, Intel Xeon).", "levels of the glass in our DFT code, once with HSE06 and twice with dielectric-dependent PBE0, 6 runs (105 atoms): 536 to 952 s each on 16 vCPUs (AMD EPYC, Intel Xeon).", "melt and quench of the insulator on the channel with PET-MAD, 10 runs (278 atoms): 1,070 to 1,965 s each on 16 vCPUs (AMD EPYC, Intel Xeon).", "r²SCAN relaxation of the stack in our DFT code, 10 runs (374 atoms): 221 to 804 s each on 16 vCPUs (AMD EPYC, Intel Xeon)."]}